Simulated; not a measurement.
{"series": "Binding of C₂H₂N₃⁻, to give M(II) with 1 × 1,2,3-triazole, at a net charge of +1", "what_changes": "the element M", "about": "These values are gathered from the members' own records, and the series may have further members that aren't given here. A pair of members is compared in the methods that have both. The methods disagree on it if two put it in opposite orders, each by more than any stated margin, and it's otherwise too close to tell if one is within that margin. Signs are counted likewise. A percentage is null where the mean size is within the margin. Agreement between methods doesn't show that they're right.", "quantities": [{"quantity": "log₁₀ K of binding, with 12 outer waters", "methods_and_checks": ["Single points in def2-TZVPD and SMD water, with any CCSD(T) in a local approximation (DLPNO) and near its basis limit, on B3LYP-D4's structures and vibrations of the lowest forms that a learned potential proposed, at 25 °C. Any CCSD(T) has ωB97M-V's outer waters. All methods share their arrangements, which scatter by about 6 kJ/mol a solute, so small differences between members may be chance. Against 553 binding constants that were measured, or follow from measured constants, ωB97M-V's values with 12 outer waters were 2.5 powers of ten off on average (50% of their mean size), with a mean error of +1.8. The other methods' average misses were: PBE0-D3(BJ) 3.3, r²SCAN-D4 2.9, CCSD(T) 2.5 (on 131). Between like-charged cases that differ only in the ion or the ligand, the 2741 changes were off by 67% of their measured mean size, and 92% of the 1754 of a power of ten or more had the right sign. Within one oxidation state, the 2708 changes were off by 67% of their measured mean size, and 92% of the 1736 of a power of ten or more had the right sign. The check of ωB97M-V, whose marks were 2 powers of ten, 50% and 85%, was missed."], "members": [{"member": "Co", "note": "[Co(H₂O)₆]²⁺ + C₂H₂N₃⁻ ⇌ [Co(C₂H₂N₃)(H₂O)₅]⁺ + H₂O.", "ωB97M-V": 6.3, "PBE0-D3(BJ)": 6.9, "r²SCAN-D4": 6.6}, {"member": "Ni", "note": "[Ni(H₂O)₆]²⁺ + C₂H₂N₃⁻ ⇌ [Ni(C₂H₂N₃)(H₂O)₅]⁺ + H₂O.", "ωB97M-V": 5.8, "PBE0-D3(BJ)": 6.9, "r²SCAN-D4": 6.3}, {"member": "Cu", "note": "[Cu(H₂O)₆]²⁺ + C₂H₂N₃⁻ ⇌ [Cu(C₂H₂N₃)(H₂O)₄]⁺ + 2 H₂O.", "ωB97M-V": 7.9, "PBE0-D3(BJ)": 9.6, "r²SCAN-D4": 8.8}, {"member": "Zn", "note": "[Zn(H₂O)₆]²⁺ + C₂H₂N₃⁻ ⇌ [Zn(C₂H₂N₃)(H₂O)₅]⁺ + H₂O.", "ωB97M-V": 5.1, "PBE0-D3(BJ)": 5.7, "r²SCAN-D4": 5.1, "CCSD(T)": 4.7}], "agreement": {"margin": 0.5, "all methods": {"on_each_member's_sign": {"agree": 4, "disagree": 0}, "on_each_pair's_order": {"agree": 5, "disagree": 0, "too_close_to_tell": 1}}, "PBE0-D3(BJ) against ωB97M-V": {"on_each_member's_sign": {"agree": 4, "disagree": 0}, "on_each_pair's_order": {"agree": 5, "disagree": 0, "too_close_to_tell": 1}, "mean_difference": 1.0, "mean_absolute_difference_as_percent_of_the_mean_size": 15.9, "mean_absolute_difference_in_changes_between_members_as_percent_of_their_mean_size": 42.7}, "r²SCAN-D4 against ωB97M-V": {"on_each_member's_sign": {"agree": 4, "disagree": 0}, "on_each_pair's_order": {"agree": 5, "disagree": 0, "too_close_to_tell": 1}, "mean_difference": 0.425, "mean_absolute_difference_as_percent_of_the_mean_size": 6.8, "mean_absolute_difference_in_changes_between_members_as_percent_of_their_mean_size": 32.6}}}, {"quantity": "log₁₀ K of binding, with no outer waters", "methods_and_checks": ["Single points in def2-TZVPD and SMD water, with any CCSD(T) in a local approximation (DLPNO) and near its basis limit, on B3LYP-D4's structures and vibrations of the lowest forms that a learned potential proposed, at 25 °C. Each species' form was chosen by ωB97M-V, allowing for outer waters, and so needn't be its lowest without them, or in another method. Against 553 binding constants that were measured, or follow from measured constants, ωB97M-V's values with no outer waters were 9.3 powers of ten off on average (185% of their mean size), with a mean error of +9.3. The other methods' average misses were: PBE0-D3(BJ) 10.0, r²SCAN-D4 10.1, LC-ωPBE-D3(BJ) 10.4, CCSD(T) 9.1 (on 188). Between like-charged cases that differ only in the ion or the ligand, the 2741 changes were off by 121% of their measured mean size, and 93% of the 1754 of a power of ten or more had the right sign. Within one oxidation state, the 2708 changes were off by 120% of their measured mean size, and 93% of the 1736 of a power of ten or more had the right sign. The check of ωB97M-V, whose marks were 2 powers of ten, 50% and 85%, was missed."], "members": [{"member": "Co", "note": "[Co(H₂O)₆]²⁺ + C₂H₂N₃⁻ ⇌ [Co(C₂H₂N₃)(H₂O)₅]⁺ + H₂O.", "ωB97M-V": 8.9, "PBE0-D3(BJ)": 10.1, "r²SCAN-D4": 10.2, "LC-ωPBE-D3(BJ)": 10.3}, {"member": "Ni", "note": "[Ni(H₂O)₆]²⁺ + C₂H₂N₃⁻ ⇌ [Ni(C₂H₂N₃)(H₂O)₅]⁺ + H₂O.", "ωB97M-V": 10.5, "PBE0-D3(BJ)": 11.8, "r²SCAN-D4": 11.8, "LC-ωPBE-D3(BJ)": 12.3}, {"member": "Cu", "note": "[Cu(H₂O)₆]²⁺ + C₂H₂N₃⁻ ⇌ [Cu(C₂H₂N₃)(H₂O)₄]⁺ + 2 H₂O.", "ωB97M-V": 13.5, "PBE0-D3(BJ)": 15.6, "r²SCAN-D4": 15.5, "LC-ωPBE-D3(BJ)": 16.7}, {"member": "Zn", "note": "[Zn(H₂O)₆]²⁺ + C₂H₂N₃⁻ ⇌ [Zn(C₂H₂N₃)(H₂O)₅]⁺ + H₂O.", "ωB97M-V": 8.7, "PBE0-D3(BJ)": 9.8, "r²SCAN-D4": 9.4, "LC-ωPBE-D3(BJ)": 9.9, "CCSD(T)": 8.3}], "agreement": {"margin": 0.5, "all methods": {"on_each_member's_sign": {"agree": 4, "disagree": 0}, "on_each_pair's_order": {"agree": 5, "disagree": 0, "too_close_to_tell": 1}}, "PBE0-D3(BJ) against ωB97M-V": {"on_each_member's_sign": {"agree": 4, "disagree": 0}, "on_each_pair's_order": {"agree": 5, "disagree": 0, "too_close_to_tell": 1}, "mean_difference": 1.43, "mean_absolute_difference_as_percent_of_the_mean_size": 13.7, "mean_absolute_difference_in_changes_between_members_as_percent_of_their_mean_size": 19.4}, "r²SCAN-D4 against ωB97M-V": {"on_each_member's_sign": {"agree": 4, "disagree": 0}, "on_each_pair's_order": {"agree": 5, "disagree": 0, "too_close_to_tell": 1}, "mean_difference": 1.33, "mean_absolute_difference_as_percent_of_the_mean_size": 12.7, "mean_absolute_difference_in_changes_between_members_as_percent_of_their_mean_size": 24.4}, "LC-ωPBE-D3(BJ) against ωB97M-V": {"on_each_member's_sign": {"agree": 4, "disagree": 0}, "on_each_pair's_order": {"agree": 5, "disagree": 0, "too_close_to_tell": 1}, "mean_difference": 1.9, "mean_absolute_difference_as_percent_of_the_mean_size": 18.3, "mean_absolute_difference_in_changes_between_members_as_percent_of_their_mean_size": 40.0}}}, {"quantity": "the product's shortest bond from the centre to that ligand, in Å", "methods_and_checks": ["B3LYP-D4 in C-PCM water, with no outer waters. Each species' form was chosen by ωB97M-V, allowing for outer waters, and so needn't be its lowest without them, or in another method."], "members": [{"member": "Co", "note": "In [Co(C₂H₂N₃)(H₂O)₅]⁺.", "B3LYP-D4": 2.049}, {"member": "Ni", "note": "In [Ni(C₂H₂N₃)(H₂O)₅]⁺.", "B3LYP-D4": 2.009}, {"member": "Cu", "note": "In [Cu(C₂H₂N₃)(H₂O)₄]⁺.", "B3LYP-D4": 1.937}, {"member": "Zn", "note": "In [Zn(C₂H₂N₃)(H₂O)₅]⁺.", "B3LYP-D4": 2.046}]}]}